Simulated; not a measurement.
{"formula": "WCo5Al4", "space_group": "P4/mmm", "property": "orbital make-up of the electronic states", "method": {"name": "r²SCAN, with Löwdin's projections of the states", "program": "our DFT code", "known_error": "In our tests on 61 crystals, our DFT code and VASP agreed within 0.05 eV on a centre and 1 point on a share nine times in ten, but another choice of orbitals often changes a share by 10 to 60% of itself, and typically moves a centre by 0.1 eV, or by 0.3 for an early metal's d and 0.7 for a metal's p."}, "notes": ["Our DFT code projects the states on free atoms' orbitals, made orthogonal by Löwdin's method, and our own script averages over energy, so counts and shares are approximate.", "A shell's centre is the mean energy of the middle 80% of its filled states, over all its element's atoms, and its marks are the means around their 10% and 90% points. Its count includes its share of the bonds, so a formally empty shell has one too.", "Energies are from the Fermi level, and states are counted down to −12 eV, or −17 for W 5d and Al 3p. A shell may have gaps between its marks, so its centre is a mean and needn't be a level. Weight in a distant band can pull a mark far out, and the centre too.", "Densities of states are of both spins, and are converged to about 5%, except beside narrow peaks and in dips. Those at the Fermi level are averaged over about 0.1 eV, so beside a steep edge they take in its tail.", "The rest of the states lies in shells that aren't named, such as most elements' outer s, or in no orbital, as between the atoms. Most metals' empty p shells aren't projected on, so their neighbours' counts and shares take in part of that weight.", "These states are calculated without spin–orbit coupling, which would split W 5d.", "The remaining notes are on the crystal's structure and ground state.", "r²SCAN puts the magnetic metals Cr, Fe and Co too low in energy beside many of their compounds, so one that has been made can seem unstable, most of all where that element is among its competing phases.", "r²SCAN can give a metal moments that are too large, or that the real one lacks, and can choose the wrong order."], "values": {"filled_shells": {"W 5d": {"electrons_per_atom": 5.0, "centre_eV": -3.18, "lower_mark_eV": -5.4, "upper_mark_eV": -0.8}, "Co 3d": {"electrons_per_atom": 8.0, "centre_eV": -2.31, "lower_mark_eV": -4.3, "upper_mark_eV": -1.1}, "Al 3p": {"electrons_per_atom": 2.4, "centre_eV": -4.46, "lower_mark_eV": -8.3, "upper_mark_eV": -1.6}}, "states_at_the_fermi_level_per_eV_per_atom": 0.24, "mean_states_per_eV_per_atom_in_ranges_from_the_fermi_level": {"−1.5 to 0 eV": 0.84, "−0.3 to 0 eV": 0.3, "0 to 0.3 eV": 0.27, "0 to 1.5 eV": 0.57}, "shares_at_the_fermi_level_percent": {"Co 3d": 56, "W 5d": 22, "Al 3p": 13, "the rest": 10}, "states_at_the_fermi_level_per_eV_per_atom_of_its_element": {"W 5d": 0.53, "Co 3d": 0.27, "Al 3p": 0.077}}, "structure": {"cell": {"a": 2.795, "c": 15.094}, "sites": [["W", "1a", 0, 0, 0], ["Co", "1d", 0.5, 0.5, 0.5], ["Co", "2h", 0.5, 0.5, 0.113], ["Co", "2h", 0.5, 0.5, 0.3087], ["Al", "2g", 0, 0, 0.2131], ["Al", "2g", 0, 0, 0.4043]], "relaxed_in": "r²SCAN", "starting_structure": "a calculated one from the Alexandria database"}, "ground_state": {"method": "r²SCAN", "program": "our DFT code", "energy_above_hull_meV_per_atom": 29, "magnetic_order": "antiferromagnetic"}, "notes_on_the_results": {"notes": ["Within 1.5 eV of the Fermi level the density of states, per eV and atom and averaged over about 0.1 eV, is highest (2.24) at the lower end of that range. Within 1.5 eV of the Fermi level it is lowest (0.24) at +0.05 eV."]}, "run_times": {"this_property": ["Our DFT code, r²SCAN single point with density of states (20 atoms, 9×9×9 k-mesh, 17×17×17 k-mesh for the density of states, spin-polarised): 1.7 min on 16 vCPUs (AMD EPYC)."]}}